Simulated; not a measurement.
{"formula": "Ba3In4O9", "space_group": "R32", "property": "Pockels effect", "method": {"name": "r²SCAN perturbation theory for χ⁽²⁾, the Raman tensors, the Born charges and the vibrations at Γ, in a clamped cell at 0 K and at low optical frequency", "program": "The DFT code, with our own scripts for combining those by Veithen, Gonze and Ghosez's formula", "known_error": "In our tests of χ⁽²⁾, from which the electrons' part follows, on 17 crystals with gaps over 1.5 eV in r²SCAN, a main entry was typically 15% from the one measured with infrared light and at worst 3 times it, in NaNO₂, and small entries were far rougher."}, "notes": ["The electrons' response keeps r²SCAN's own gap, which is about 2.3 eV on its k-mesh, though a mesh can miss the band edges. The electrons' part of r doesn't rest on the vibrations, and is given for its own best directions.", "The remaining notes are on the crystal's structure and ground state.", "The gap of an oxide of Zn, Cd, In or tetravalent Sn in r²SCAN is often half the real one."], "values": {"largest_r_pm_per_V": null, "largest_n3r_pm_per_V": null, "largest_n3r_over_the_permittivity_along_the_field_pm_per_V": null, "largest_electrons_part_pm_per_V": 0.09, "refractive_indices_for_light_polarised": {"across c": 2.059, "along c": 2.107}}, "structure": {"cell": {"a": 5.91, "c": 24.476}, "sites": [["Ba", "3a", 0, 0, 0], ["Ba", "6c", 0, 0, 0.4196], ["In", "6c", 0, 0, 0.1593], ["In", "6c", 0, 0, 0.2822], ["O", "9d", 0.4595, 0, 0], ["O", "18f", 0.0129, 0.5396, 0.4434]], "relaxed_in": "r²SCAN", "starting_structure": "a calculated one, made by putting other elements into a structure from the Materials Project or the Crystallography Open Database and relaxing it with the learned potential PET-OMat"}, "ground_state": {"method": "r²SCAN", "program": "dft", "energy_above_hull_meV_per_atom": 18, "magnetic_order": "none"}, "notes_on_the_results": {"notes": ["No r is given. A polar vibration, at 25i cm⁻¹, is too near zero to tell whether the crystal would distort, since for such a vibration a real frequency under 28 cm⁻¹ can't be told from an imaginary one. That vibration's kinetic energy is 73% O and 23% Ba."]}, "run_times": {"this_property": ["r²SCAN DFPT Raman tensors and χ⁽²⁾ with their ground state (16 atoms, 4×4×4 k-mesh, 5×5×5 k-mesh for the density and further k-points of its own for the field's response): 3.6 min on 16 vCPUs (AMD EPYC).", "r²SCAN DFPT Γ-point phonons, permittivity and Born charges with their ground state (16 atoms, 108 k-points, further k-points of its own for the field's response): 36 s on 16 vCPUs (AMD EPYC).", "Together these used 67 vCPU-minutes."]}}